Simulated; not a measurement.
{"formula": "VAuGa", "space_group": "C2/m", "property": "magnetocrystalline anisotropy and orbital moments", "method": {"name": "r²SCAN with spin–orbit coupling, in the projected form, by second variation, summed by tetrahedra, without the spins' canting", "program": "dft", "known_error": "On 20 ferromagnetic metals in our tests, given their measured structures and orders, it had the measured easy direction for 16 and the anisotropy constant within a factor of two for 10, but another order can reverse its sign. r²SCAN has no unique form for spins that can tilt. On 60 random magnets with small cells, in the DFT code but with smearing, older PAW data and coarser k-meshes, the spin–orbit part in its multicollinear form, which we trust less, differed from the projected form's by a median of 21%, and had the other sign for 6."}, "notes": ["In the calculated order, spins are opposed in all of the V1–V2 pairs at 2.71 Å and in none of the V1–V1 pairs at 3.62 Å. An element's sites are numbered as they come in the structure. The real crystal's pattern can be another.", "With so heavy an element, second variation can be a third off a self-consistent result.", "The anisotropy is for 0 K, and includes the dipolar energy. We haven't tested the orbital moments against measurements.", "The remaining notes are on the crystal's structure and ground state.", "r²SCAN can give a metal moments that are too large, or that the real one lacks, and can choose the wrong order.", "r²SCAN's large moments on V made several metals' volumes over 5% too large in our tests."], "structure": {"cell": {"a": 12.911, "b": 3.625, "c": 4.043, "beta": 96.11}, "sites": [["V", "2a", 0, 0, 0], ["V", "2d", 0, 0.5, 0.5], ["Au", "4i", 0.164, 0, 0.5743], ["Ga", "4i", 0.3459, 0, 0.9383]], "relaxed_in": "r²SCAN", "starting_structure": "a calculated one from the Alexandria database"}, "values": {"anisotropy_constant_MJ_per_m3": 1.46, "anisotropy_energy_meV_per_magnetic_atom": 0.43, "easy_axis": "b", "hard_axis": "[−0.16 0 1]", "direction_is_clear_of_the_k_point_error": true, "orbital_moments_μB": {"spins along b": {"V1": -0.01, "V2": -0.029}, "spins along [0.53 0 1]": {"V1": -0.018, "V2": -0.009}}}, "ground_state": {"method": "r²SCAN", "program": "dft", "energy_above_hull_meV_per_atom": 0, "magnetic_order": "antiferromagnetic"}, "notes_on_the_results": {"notes": ["Spin–orbit coupling is added to the collinear state by second variation. In r²SCAN the spin moments within atomic spheres are V1 ±1.79, V2 ±1.82 μB.", "The easiest direction is b. Spins along [0.53 0 1] cost 0.43 meV per magnetic atom more, and along [−0.16 0 1], the hardest, 0.65. The barrier between the first two is K = 1.46 MJ/m³, to within about 0.05 from the k-points and how they are summed.", "In meV per magnetic atom, the energy along [0.53 0 1] less that along b is made of +0.43 from spin–orbit coupling in second variation with smearing, +0.01 from removing the smearing and −0.01 from the dipolar fields between the atoms (without a sample's shape). Half the change in each element's spin–orbit energy is V +0.04, Au +0.39, Ga −0.02. That splits what two elements cause together equally between them, and would add up to the first part if second order were exact.", "Orbital moments are means over a site's atoms, projected on orthogonalised (Löwdin) atomic orbitals, in second variation, and positive where parallel to the atom's spin.", "The dipolar part is summed over the spin density of the run without spin–orbit coupling. It leaves out each atom's field on itself, taking an atom to be all the points that lie nearest to it.", "In its projected form, r²SCAN sees the spin density only along the direction that is being tested, so a tilt of the spins away from that direction has no exchange field. Symmetry lets the spins cant when they lie along some of these directions. The projected form leaves out the energy of that canting, which can exceed the whole anisotropy, and reverse its sign.", "The finest k-mesh has 7,290 points. The directions' energies are summed on it by tetrahedra, which have no smearing but converge more slowly with the k-mesh. The density, the spin and orbital moments and the elements' shares have a Gaussian smearing of 0.1 eV. The PAW data and the cutoff, of 462 eV, are the defaults of the DFT code."]}, "run_times": {"this_property": ["r²SCAN single point (12 atoms, 270 k-points, spin-polarised): 20 s on 8 vCPUs (Intel Xeon).", "NumPy and SciPy, dipolar sum over the spin density: 4 s on 8 vCPUs (Intel Xeon).", "r²SCAN single point with force-theorem magnetic anisotropy, continued from the converged state, 2 runs (12 atoms, 270 k-points, spin-polarised): 5.1 min (2,160-point k-mesh for the non-self-consistent bands) and 16 min (7,290-point k-mesh for the non-self-consistent bands) on 8 vCPUs (Intel Xeon).", "Together these used 2.9 vCPU-hours."]}}